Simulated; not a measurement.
{"formula": "Sr2CmSbO6", "space_group": "P2_1/c", "property": "relaxed structure and formation energy", "method": {"name": "r²SCAN", "program": "dft", "known_error": "On compounds of Pa to Cm in our tests, with or without rVV10, it missed over 50 measured formation enthalpies by 0.07 to 0.08 eV per atom and 147 volumes by 2.2% on average."}, "notes": ["DFT took every step of the relaxation. No distortion of lower symmetry was looked for, except any that an order of spins or orbitals brings, so the crystal may be unstable against one.", "The values with spin–orbit coupling rest on a further run, with no atom moved and the spins started along c. All the others leave it out. With Pa to Cm we haven't tested the coupling's effect on the formation energy against measurement, and it can differ much between functionals and between programs.", "The hull is built from a list of measured and predicted phases of these elements, in the same method. Most of those were relaxed by a learned potential and then loosely by DFT, which in a few left the potential's cell as it was.", "In our tests the cohesive energies of Th to Cm missed by up to 1 eV per atom.", "The density takes Cm's mass number as 247.", "A label such as O1 counts that element's sites, in the structure's order.", "Nearly all the compounds of Cm from which the hull is built are copies of like elements' compounds, so a missing competing phase is likelier than usual.", "Curium has no stable isotope, so this crystal is radioactive.", "The gap in r²SCAN is typically 20 to 30% too narrow, by our tests.", "With spin–orbit coupling a gap in r²SCAN is usually too narrow, so it needn't be nearer the real one than the gap without.", "r²SCAN can choose the wrong magnetic order, or give one to a crystal that really has none."], "values": {"formation_energy_eV_per_atom": -2.82, "energy_above_hull_meV_per_atom": 0, "cohesive_energy_eV_per_atom": 5.52, "band_gap_eV": 3.02, "gap_is_direct": false, "least_direct_gap_eV": 3.21, "density_g_per_cm3": 7.26, "volume_Å3_per_atom": 14.65, "magnetic_order": "antiferromagnetic", "kind_of_order_is_decided_in_this_method": true, "net_moment_μB_per_formula_unit": 0.0, "formation_energy_with_spin_orbit_eV_per_atom": -2.811, "band_gap_with_spin_orbit_eV": 2.54, "dimensions_of_bonding": 3, "is_polar": false, "nearest_neighbours_Å": {"Sb–O": 2.0, "Cm–O": 2.31, "Sr–O": 2.52}, "neighbours": {"Sr": "8 O at 2.52 to 2.98 Å [2 more O at 3.42 to 3.46 Å]", "Cm": "6 O (2 at 2.31, 2 at 2.32 and 2 at 2.33 Å) [CmO₆ octahedron]", "Sb": "6 O at 2.00 Å [SbO₆ octahedron]", "O1": "1 Sb at 2.00 Å, 1 Cm at 2.32 Å and 2 Sr at 2.52 and 2.64 Å", "O2": "1 Sb at 2.00 Å, 1 Cm at 2.31 Å and 3 Sr (1 at 2.55, 1 at 2.81 and 1 at 2.98 Å)", "O3": "1 Sb at 2.00 Å, 1 Cm at 2.33 Å and 3 Sr (1 at 2.54, 1 at 2.80 and 1 at 2.97 Å)"}, "shortest_distances_of_other_pairs_Å": {"Sr–Sb": 3.45, "Sr–Cm": 3.45}, "lowest_mixture_of_other_formulas": [{"formula": "Sr6Sb2O11", "space_group": "P1", "share_of_atoms": 0.633, "formation_energy_eV_per_atom": -2.655, "structure_is_by_analogy": true}, {"formula": "Cm3SbO7", "space_group": "Cmcm", "share_of_atoms": 0.367, "formation_energy_eV_per_atom": -3.004, "structure_is_by_analogy": true}], "energy_above_that_mixture_meV_per_atom": -38}, "structure": {"cell": {"a": 5.87, "b": 5.973, "c": 10.184, "beta": 124.86}, "sites": [["Sr", "4e", 0.2606, 0.0406, 0.7502], ["Cm", "2a", 0, 0, 0], ["Sb", "2d", 0.5, 0, 0.5], ["O", "4e", 0.1825, 0.0292, 0.2701], ["O", "4e", 0.272, 0.6912, 0.0441], ["O", "4e", 0.3627, 0.2274, 0.0494]], "relaxed_in": "r²SCAN", "before_relaxation": {"source": "a guess, made by putting other elements into another crystal's structure, with its cell estimated from like compounds, by learned potentials and a fit to DFT's volumes", "space_group": "P2_1/c", "cell": {"a": 5.865, "b": 5.974, "c": 10.189, "beta": 124.86}, "sites": [["Sr", "4e", 0.2611, 0.0408, 0.7503], ["Cm", "2a", 0, 0, 0], ["Sb", "2d", 0.5, 0, 0.5], ["O", "4e", 0.1796, 0.031, 0.2701], ["O", "4e", 0.2724, 0.6898, 0.0459], ["O", "4e", 0.3658, 0.2259, 0.0508]]}}, "notes_on_the_results": {"notes": ["Through its 8 O, Sr shares faces with 1 Cm and 1 Sb, edges with 4 Sr, 2 Cm and 2 Sb, and corners with 6 Sr, 1 Cm and 1 Sb. Through its 6 O, Cm shares faces with 2 Sr, edges with 4 Sr, and corners with 2 Sr and 6 Sb. Through its 6 O, Sb shares faces with 2 Sr, edges with 4 Sr, and corners with 2 Sr and 6 Cm.", "The formation energy is relative to fcc Sr (ferromagnetic in r²SCAN, unlike the real metal; the moments lower that metal by about 8 meV per Sr atom), antiferromagnetic distorted double hcp Cm, rhombohedral Sb and O₂ molecules.", "Another structure of this formula, one built by analogy with a form of Sr₂SmSbO₆, in space group Pn-3, lies 28 meV per atom above the crystal.", "The relaxed crystal is itself among the listed phases, one built by analogy with a form of Sr₂SmSbO₆.", "The band gap is indirect, from the zone-boundary point k = (0.5, 0, 0) to Γ. The least direct gap lies at Γ. Here k is in the reciprocal axes of the conventional cell."]}, "run_times": {"relaxation_and_ground_state": ["r²SCAN single point, 6 runs (20 atoms, spin-polarised): from 44 s (24 k-points, light settings) to 75 s (36 k-points) on 4 vCPUs (Intel Xeon), summing to 5.5 min.", "r²SCAN single point, 8 runs (spin-polarised): from 9 s (40 atoms, 12 k-points, light settings) to 87 s (20 atoms, 140 k-points) on 16 vCPUs, summing to 3.9 min.", "r²SCAN relaxation (20 atoms, 36 k-points, spin-polarised, 6 steps): 97 s on 16 vCPUs (Intel Xeon).", "r²SCAN single point with band energies, 4 runs (20 atoms, spin-polarised): from 11 s (24 k-points, bands at 12 k-points) to 2.0 min (140 k-points, bands at 15 k-points) on 16 vCPUs, summing to 4.3 min.", "r²SCAN+SOC single point with band energies, 2 runs (20 atoms, 24 k-points): 3.1 min (bands at 12 k-points) and 5.0 min (with a search for the band edges over many further k-points) on 16 vCPUs.", "Together these used 5.2 vCPU-hours."]}}